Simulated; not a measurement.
{"formula": "Rb2CdP2S6", "space_group": "P2_1/c", "property": "orbital make-up of the electronic states", "method": {"name": "r²SCAN+rVV10, with Löwdin's projections of the states", "program": "our DFT code", "known_error": "In our tests on 61 crystals, our DFT code and VASP agreed within 0.05 eV on a centre and 1 point on a share nine times in ten, but another choice of orbitals often changes a share by 10 to 60% of itself, and typically moves a centre by 0.1 eV, or by 0.3 for an early metal's d and 0.7 for a metal's p."}, "notes": ["Our DFT code projects the states on free atoms' orbitals, made orthogonal by Löwdin's method, and our own script averages over energy, so counts and shares are approximate.", "A shell's centre is the mean energy of the middle 80% of its filled states, over all its element's atoms, and its marks are the means around their 10% and 90% points. Its count includes its share of the bonds, so a formally empty shell has one too.", "In our tests against measurement (in arXiv:1505.05245 and arXiv:2007.11150), r²SCAN put the d states of Zn and Cd 1.6 to 3.2 eV too high.", "Energies are from the valence-band top, and states are counted down to −17 eV. A shell may have gaps between its marks, so its centre is a mean and needn't be a level. Weight in a distant band can pull a mark far out, and the centre too.", "The shares of the highest filled and the lowest empty state are means over any states that are degenerate with them. Those within 0.3 eV can differ, since a flatter band nearby can outweigh that state.", "These states are calculated without spin–orbit coupling, which would split Rb 4p.", "The remaining notes are on the crystal's structure and ground state.", "The gap in r²SCAN+rVV10 is typically 20 to 30% too narrow, by our tests."], "caution": "Some of these results are doubtful; see the notes after them.", "structure": {"cell": {"a": 6.314, "b": 12.21, "c": 9.057, "beta": 124.93}, "sites": [["Rb", "4e", 0.2883, 0.1757, 0.519], ["Cd", "2a", 0, 0, 0], ["P", "4e", 0.3463, 0.5414, 0.3707], ["S", "4e", 0.054, 0.0687, 0.7385], ["S", "4e", 0.2335, 0.6733, 0.4456], ["S", "4e", 0.4777, 0.0769, 0.2523]], "relaxed_in": "r²SCAN+rVV10", "starting_structure": "a guess, made by putting other elements into another crystal's structure, and relaxing or resizing it with learned potentials"}, "values": {"filled_shells": {"Rb 4p": {"electrons_per_atom": 6.0, "centre_eV": -9.96, "lower_mark_eV": -10.0, "upper_mark_eV": -9.9}, "Cd 4d": {"electrons_per_atom": 10.0, "centre_eV": -7.59, "lower_mark_eV": -7.8, "upper_mark_eV": -7.2}, "P 3p": {"electrons_per_atom": 2.9, "centre_eV": null, "lower_mark_eV": null, "upper_mark_eV": -2.7}, "S 3p": {"electrons_per_atom": 4.8, "centre_eV": -1.97, "lower_mark_eV": -5.6, "upper_mark_eV": -0.3}}, "shares_within_0.3_eV_of_the_valence_band_top_percent": {"S 3p": 95, "Cd 4d": 2, "P 3p": 1, "the rest": 2}, "shares_within_0.3_eV_of_the_conduction_band_bottom_percent": {"S 3p": 30, "P 3p": 14, "the rest": 56}, "shares_of_the_highest_filled_state_percent": {"S 3p": 97, "Cd 4d": 1, "the rest": 1}, "shares_of_the_lowest_empty_state_percent": {"S 3p": 27, "P 3p": 16, "the rest": 57}}, "ground_state": {"method": "r²SCAN+rVV10", "program": "our DFT code", "energy_above_hull_meV_per_atom": 0, "magnetic_order": "none"}, "notes_on_the_results": {"notes": ["Part of P 3p lies far down, among the s bands, which pull its lower mark down to −12.7 eV, and can pull its centre too, which comes out at −6.97 eV, so neither is given as a value.", "The highest energy at which Rb 4p holds most of the states is −9.88 eV, and the next band begins 0.55 eV above that.", "The rest of the states lies in shells that aren't named, such as most elements' outer s, or in no orbital, as between the atoms. At the conduction-band bottom it is so large that the named shells are a poor description. Most metals' empty p shells aren't projected on, so their neighbours' counts and shares take in part of that weight."]}, "run_times": {"this_property": ["Our DFT code, r²SCAN+rVV10 single point with density of states (22 atoms, 48 k-points, 360-point k-mesh for the density of states): 82 s on 16 vCPUs (Intel Xeon)."]}}